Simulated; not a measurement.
{"formula": "CrRh6Pt", "space_group": "P4/mmm", "property": "magnetic moments under pressure", "method": {"name": "r²SCAN, from cells of slightly less and more volume with the shape and atoms relaxed, at 0 K", "program": "dft", "known_error": "In our tests of r²SCAN on three strongly magnetic metals, the net moment's fall with pressure was within 12% of the measured one in two of them, but three times too small in YFe₂, and in 29 crystals whose d ln m/d ln V was 1 or more, another meta-GGA found no magnetic order in half, and typically differed by a factor of two in the rest."}, "notes": ["The values leave out spin–orbit coupling.", "The remaining notes are on the crystal's structure and ground state.", "r²SCAN puts the magnetic metals Cr, Fe and Co too low in energy beside many of their compounds, so one that has been made can seem unstable, most of all where that element is among its competing phases.", "r²SCAN can give a metal moments that are too large, or that the real one lacks, and can choose the wrong order."], "structure": {"cell": {"a": 3.806, "c": 7.642}, "sites": [["Cr", "1a", 0, 0, 0], ["Rh", "1c", 0.5, 0.5, 0], ["Rh", "1d", 0.5, 0.5, 0.5], ["Rh", "4i", 0, 0.5, 0.2437], ["Pt", "1b", 0, 0, 0.5]], "relaxed_in": "r²SCAN", "starting_structure": "a calculated one from the Alexandria database"}, "values": {"log_moment_slope_with_log_volume": 2.84, "hydrostatic_bulk_modulus_GPa": 250}, "ground_state": {"method": "r²SCAN", "program": "dft", "energy_above_hull_meV_per_atom": 27, "magnetic_order": "ferrimagnetic"}, "notes_on_the_results": {"notes": ["With 2% less and more volume (steps of 0.02 in ln V), and the shape and atoms relaxed, in the same magnetic order, the pressure changes by +5.26 and −4.73 GPa, which is a bulk modulus of 250 GPa. Each 1% of volume changes a by 0.33% and c by 0.34%.", "The integral of the spin density's size, which is 0.66 μB per atom, changes by −5.65% when squeezed and by +5.70% when stretched, so d ln m/d ln V is 2.84. The net moment changes by +0.060 and −0.070 μB per formula unit."]}, "run_times": {"this_property": ["r²SCAN relaxation in a fixed cell, 7 runs (8 atoms, 810 k-points, spin-polarised): from 12 s (1 step) to 20 s (3 steps) on 16 vCPUs (AMD EPYC), summing to 1.8 min."]}}